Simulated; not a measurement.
{"formula": "C24H36CoN2O8", "space_group": "P1", "property": "orbital make-up of the electronic states", "method": {"name": "r²SCAN+rVV10, with Löwdin's projections of the states", "program": "our DFT code", "known_error": "In our tests on 61 crystals, our DFT code and VASP agreed within 0.05 eV on a centre and 1 point on a share nine times in ten, but another choice of orbitals often changes a share by 10 to 60% of itself, and typically moves a centre by 0.1 eV, or by 0.3 for an early metal's d and 0.7 for a metal's p."}, "notes": ["Our DFT code projects the states on free atoms' orbitals, made orthogonal by Löwdin's method, and our own script averages over energy, so counts and shares are approximate.", "A shell's centre is the mean energy of the middle 80% of its filled states, over all its element's atoms, and its marks are the means around their 10% and 90% points. Its count includes its share of the bonds, so a formally empty shell has one too.", "What a shell has below the lowest energy that is counted, as in the 2s bands of N, O and F, is left out, so its count can be short.", "Energies are from the valence-band top, and states are counted down to −12 eV. A shell may have gaps between its marks, so its centre is a mean and needn't be a level. Weight in a distant band can pull a mark far out, and the centre too.", "The shares of the highest filled and the lowest empty state are means over any states that are degenerate with them. Those within 0.3 eV can differ, since a flatter band nearby can outweigh that state.", "The rest of the states lies in shells that aren't named, such as most elements' outer s, or in no orbital, as between the atoms. Most metals' empty p shells aren't projected on, so their neighbours' counts and shares take in part of that weight.", "The remaining notes are on the crystal's structure and ground state.", "Without a U, the gap in r²SCAN+rVV10 of a compound with moments on an open d shell can be several times too narrow.", "r²SCAN+rVV10 can choose the wrong magnetic order, or give one to a crystal that really has none."], "caution": "The crystal's structure or ground state is in some doubt; see the notes after the results.", "structure": {"cell": {"a": 7.092, "b": 8.573, "c": 10.73, "alpha": 71.39, "beta": 82.98, "gamma": 84.19}, "sites": [["N", "1a", -0.0113, -0.01, 0.0011], ["N", "1a", 0.2446, 0.439, 0.7559], ["H", "1a", -0.011, 0.8551, 0.2046], ["H", "1a", 0.0523, 0.6203, 0.8032], ["H", "1a", 0.1815, 0.6285, 0.5798], ["H", "1a", 0.168, 0.8456, 0.9038], ["H", "1a", 0.2157, 0.5231, 0.9214], ["H", "1a", 0.248, 0.4673, 0.4269], ["H", "1a", 0.2938, 0.6732, 0.7697], ["H", "1a", 0.287, 0.9491, 0.6631], ["H", "1a", 0.2948, 0.2845, 0.5554], ["H", "1a", 0.2671, 0.7283, 0.1084], ["H", "1a", 0.3376, 0.195, 0.0709], ["H", "1a", 0.3416, 0.8317, 0.2092], ["H", "1a", 0.3696, 0.92, 0.0344], ["H", "1a", 0.4403, 0.1364, 0.2474], ["H", "1a", 0.4493, 0.4483, 0.5108], ["H", "1a", 0.4918, 0.397, 0.8508], ["H", "1a", 0.5226, 0.063, 0.4765], ["H", "1a", 0.5373, 0.4677, 0.678], ["H", "1a", 0.5442, 0.5207, 0.0208], ["H", "1a", 0.5822, 0.8152, 0.3434], ["H", "1a", 0.6338, 0.7511, 0.8161], ["H", "1a", 0.6342, 0.6529, 0.1839], ["H", "1a", 0.6408, 0.9352, 0.7314], ["H", "1a", 0.7423, 0.5133, 0.958], ["H", "1a", 0.7066, 0.9958, 0.9577], ["H", "1a", 0.7275, 0.9569, 0.1266], ["H", "1a", 0.7373, 0.7181, 0.5505], ["H", "1a", 0.8299, 0.3909, 0.2391], ["H", "1a", 0.8469, 0.235, 0.7067], ["H", "1a", 0.8905, 0.5066, 0.7054], ["H", "1a", 0.8787, 0.975, 0.392], ["H", "1a", 0.9598, 0.9033, 0.6199], ["H", "1a", 0.9483, 0.1548, 0.1693], ["H", "1a", 0.9822, 0.2911, 0.449], ["H", "1a", 0.9402, 0.9047, 0.8461], ["H", "1a", 0.9633, 0.745, 0.9979], ["Co", "1a", 0.1058, 0.2182, 0.8755], ["C", "1a", 0.0211, 0.9929, 0.4101], ["C", "1a", 0.0174, 0.8625, 0.9341], ["C", "1a", 0.0673, 0.9524, 0.5393], ["C", "1a", 0.0816, 0.9383, 0.1277], ["C", "1a", 0.0917, 0.0951, 0.1669], ["C", "1a", 0.154, 0.0583, 0.3033], ["C", "1a", 0.1796, 0.4937, 0.6189], ["C", "1a", 0.1996, 0.5724, 0.8158], ["C", "1a", 0.2488, 0.977, 0.5632], ["C", "1a", 0.277, 0.8499, 0.118], ["C", "1a", 0.3015, 0.4179, 0.5238], ["C", "1a", 0.3351, 0.0835, 0.3281], ["C", "1a", 0.3818, 0.0422, 0.4576], ["C", "1a", 0.4487, 0.388, 0.7591], ["C", "1a", 0.4872, 0.2076, 0.7664], ["C", "1a", 0.6735, 0.7022, 0.364], ["C", "1a", 0.6997, 0.6111, 0.276], ["C", "1a", 0.7295, 0.2105, 0.0077], ["C", "1a", 0.761, 0.6479, 0.4809], ["C", "1a", 0.7831, 0.0288, 0.0272], ["C", "1a", 0.8111, 0.463, 0.307], ["C", "1a", 0.8755, 0.501, 0.511], ["C", "1a", 0.8977, 0.4075, 0.4242], ["C", "1a", 0.972, 0.4474, 0.6368], ["O", "1a", 0.1993, 0.2107, 0.0632], ["O", "1a", 0.3529, 0.1135, 0.8174], ["O", "1a", 0.5661, 0.2499, 0.0506], ["O", "1a", 0.6442, 0.5935, 0.9771], ["O", "1a", 0.6492, 0.1562, 0.7293], ["O", "1a", 0.6567, 0.8234, 0.7257], ["O", "1a", 0.8514, 0.3141, 0.9456], ["O", "1a", 0.9789, 0.272, 0.6977]], "relaxed_in": "r²SCAN+rVV10", "starting_structure": "a measured one from the Crystallography Open Database"}, "values": {"filled_shells": {"N 2p": {"electrons_per_atom": 3.3, "centre_eV": -5.34, "lower_mark_eV": -9.1, "upper_mark_eV": -1.7}, "H 1s": {"electrons_per_atom": 0.6, "centre_eV": -6.15, "lower_mark_eV": -9.7, "upper_mark_eV": -3.5}, "Co 3d": {"electrons_per_atom": 7.3, "centre_eV": -1.72, "lower_mark_eV": -4.6, "upper_mark_eV": -0.1}, "C 2p": {"electrons_per_atom": 2.8, "centre_eV": -5.66, "lower_mark_eV": -9.5, "upper_mark_eV": -2.2}, "O 2p": {"electrons_per_atom": 4.8, "centre_eV": -4.76, "lower_mark_eV": -8.7, "upper_mark_eV": -2.1}}, "shares_within_0.3_eV_of_the_valence_band_top_percent": {"Co 3d": 75, "N 2p": 9, "O 2p": 8, "C 2p": 3, "H 1s": 2, "the rest": 3}, "shares_within_0.3_eV_of_the_conduction_band_bottom_percent": {"Co 3d": 92, "O 2p": 3, "C 2p": 2, "H 1s": 1, "the rest": 2}, "shares_of_the_highest_filled_state_percent": {"Co 3d": 91, "O 2p": 6, "C 2p": 2, "the rest": 1}, "shares_of_the_lowest_empty_state_percent": {"Co 3d": 92, "O 2p": 3, "C 2p": 2, "H 1s": 1, "the rest": 2}, "other_spins_edge_below_the_valence_band_top_eV": 0.08, "other_spins_edge_above_the_conduction_band_bottom_eV": 1.38, "top_and_bottom_have_opposite_spins": false}, "ground_state": {"method": "r²SCAN+rVV10", "program": "our DFT code", "energy_above_hull_meV_per_atom": 138, "magnetic_order": "ferromagnetic", "kind_of_order_is_decided_in_this_method": false}, "notes_on_the_results": {"notes": ["The remaining notes are on the crystal's structure and ground state.", "Its volume ends 7% smaller than in the measured structure from which it began. The calculation leaves out thermal and zero-point expansion.", "The magnetic order is undecided, since the lowest states are too close to rank with confidence. The spins lie 7.1 Å or more apart and hardly couple, so they would be paramagnetic at all but the lowest temperatures."]}, "run_times": {"this_property": ["Our DFT code, r²SCAN+rVV10 single point with density of states (71 atoms, 36 k-points, 336-point k-mesh for the density of states, spin-polarised): 25 min on 16 vCPUs (Intel Xeon)."]}}